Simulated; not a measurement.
{"formula": "Zr2NbGe2", "space_group": "P4/mbm", "property": "electric field gradients and quadrupole couplings", "method": {"name": "r²SCAN", "program": "dft", "known_error": "In our tests on 74 crystals, 83 quadrupole couplings of various elements lay typically 10% from the measured ones, and within 25% four times in five, though small ones can be far off."}, "notes": ["The gradients are for atoms at rest. Vzz is the tensor's principal value of largest size. A coupling is the size of eQVzz/h, for the isotope's tabulated quadrupole moment Q (Stone, IAEA, INDC(NDS)-0833, 2021)."], "caution": "Some of these results are doubtful; see the notes after them.", "values": {"sites": {"Zr": {"Vzz_1e21_V_per_m2": -3.24, "asymmetry": 0.74, "isotope": "91Zr", "quadrupole_coupling_size_MHz": 13.8, "highest_NQR_line_MHz": 3.81}, "Nb": {"Vzz_1e21_V_per_m2": 0.67, "asymmetry": 0.0, "Vzz_axis": "along c", "isotope": "93Nb", "quadrupole_coupling_size_MHz": 5.17, "highest_NQR_line_MHz": 0.861}, "Ge": {"Vzz_1e21_V_per_m2": 7.3, "asymmetry": 0.32, "isotope": "73Ge", "quadrupole_coupling_size_MHz": 34.6, "highest_NQR_line_MHz": 5.72}}}, "structure": {"cell": {"a": 6.988, "c": 3.788}, "sites": [["Zr", "4g", 0.1738, 0.6738, 0], ["Nb", "2b", 0, 0, 0.5], ["Ge", "4h", 0.3706, 0.8706, 0.5]], "relaxed_in": "r²SCAN", "starting_structure": "a calculated one from the Alexandria database"}, "ground_state": {"method": "r²SCAN", "program": "dft", "energy_above_hull_meV_per_atom": 17, "magnetic_order": "none"}, "notes_on_the_results": {"notes": ["By Löwdin's projections, Nb's d orbitals hold 4.33 electrons, and dxy + dx²−y² − (dxz + dyz)/2 − dz² is −0.04, with z along the axis of Vzz. These counts move charge from anions to cations, so they compare only between sites with like neighbours, and to about 0.03 electron. A positive imbalance makes Vzz more positive, but uneven p orbitals, which aren't counted, often outweigh it.", "At Zr and Ge, a coarser mesh of k-points may change the gradient by up to a quarter, or by 0.04 × 10²¹ V/m² where it is small."]}, "run_times": {"this_property": ["r²SCAN single point with electric field gradients (10 atoms, 2,156 k-points): 18 s on 16 vCPUs (AMD EPYC).", "r²SCAN single point with electric field gradients (10 atoms, 1,000 k-points): 26 s on 4 vCPUs (AMD EPYC).", "r²SCAN single point (10 atoms, 450 k-points): 25 s on 4 vCPUs (AMD EPYC).", "Together these used 8.2 vCPU-minutes."]}}